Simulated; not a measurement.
{"formula": "Mg2MnTe3", "space_group": "Cc", "property": "surface energy and band edges", "of": {"face": "(0 1 0)", "terminations": ["Mg2Te2, with MgMnTe2 at 2.27 Å beneath it as cut", "MgMnTe2, with MgMnTe2 at 2.24 Å beneath it as cut"]}, "method": {"name": "r²SCAN+rVV10 on a slab, with HSE06 for the band edges that are marked so", "program": "dft", "known_error": "Magnets with a gap are untested, and on ten faces of other crystals ionisation energies were on average 0.8 eV too low in r²SCAN and 0.4 eV off in HSE06, and up to 1.7 and 1.1 too low."}, "notes": ["The slab was started in the crystal's magnetic order, and no other was tried at the face.", "The moments are sizes, for each element's outermost atoms, however deep those lie. Each is within a sphere whose radius is about 0.4 of its atom's shortest bond, so a change in that bond at the face changes the value by that alone.", "The cut breaks 5.2 Mg–Te (2.79 Å) and 1.7 Mn–Te (2.73 Å) bonds per nm², for the two new faces together.", "The slab's two sides differ, so its energy and stress are their means, and any pair of numbers is in the order of the terminations.", "The slab's atoms weren't shaken in DFT, so any distortion that orders the orbitals at the face may have been missed. In our tests with a U on six faces whose ions have a choice of orbitals, shaking lowered two surface energies, by 12 and 23%.", "The slab is bare and stoichiometric. A learned potential (PET-OMat) chose its cut and starting positions, from which r²SCAN+rVV10 relaxed it, with its middle held. A reconstruction may have been missed.", "The remaining notes are on the crystal's structure and ground state.", "Without a U, the gap in r²SCAN+rVV10 of a compound with moments on an open d shell can be several times too narrow.", "With spin–orbit coupling a gap in r²SCAN+rVV10 is usually too narrow, so it needn't be nearer the real one than the gap without.", "r²SCAN+rVV10 can choose the wrong magnetic order, or give one to a crystal that really has none."], "caution": "The crystal's structure or ground state is in some doubt; see the notes after the results.", "structure": {"cell": {"a": 7.832, "b": 13.558, "c": 7.817, "beta": 109.44}, "sites": [["Mg", "4a", 0, 0.0835, 0], ["Mg", "4a", -0.0004, 0.2514, 0.4998], ["Mn", "4a", 0.4997, 0.0822, 0.5], ["Te", "4a", 0.1217, 0.4197, 0.3702], ["Te", "4a", 0.1229, 0.2532, 0.8773], ["Te", "4a", 0.13, 0.0839, 0.3776]], "relaxed_in": "r²SCAN+rVV10", "starting_structure": "a calculated one from the Alexandria database", "slab": {"atoms": 72, "thickness_A": 20.3, "surface_cell": {"a": 7.82, "b": 15.0, "gamma": 80.0}}}, "values": {"mean_surface_energy_J_per_m2": 0.48, "ionisation_energy_eV": [5.93, 5.97], "electron_affinity_eV": [3.4, 3.44], "ionisation_energy_hse06_eV": [6.25, 6.29], "electron_affinity_hse06_eV": [3.02, 3.06], "mean_tensile_surface_stress_averaged_over_directions_N_per_m": 0.2, "outer_atoms_move_out_from_slab_middle_A": [{"Te": 0.19, "Mg": -0.55}, {"Te": 0.19, "Mn": -0.59, "Mg": -0.54}], "moment_within_spheres_of_topmost_atoms_μB": [{"Mn": 4.36}, {"Mn": 4.39}], "their_moment_within_spheres_in_the_crystal_μB": [{"Mn": 4.38}, {"Mn": 4.38}]}, "ground_state": {"method": "r²SCAN+rVV10", "program": "dft", "energy_above_hull_meV_per_atom": 16, "magnetic_order": "antiferromagnetic"}, "notes_on_the_results": {"notes": ["The values leave out spin–orbit coupling, which takes the crystal's gap from 2.52 to 2.33 eV, and can move both band edges.", "Another cut of this face gives 0.5 J/m².", "The remaining notes are on the crystal's structure and ground state.", "The ground state's band edges weren't searched for again with spin–orbit coupling, so its gap with that may be too wide."]}, "run_times": {"this_property": ["The learned potential PET-OMat, first guess at the structure, which DFT may not use (24 atoms): 10 s on 4 vCPUs (AMD EPYC).", "The learned potential PET-OMat, screening and relaxations of candidate slabs, 5 runs: from 13 s (at most 96 atoms) to 6.9 min (at most 96 atoms, 12 faces) on 16 vCPUs, summing to 12 min.", "r²SCAN+rVV10 single point, 20 runs (spin-polarised): from 16 s (24 atoms, 24 k-points) to 10 min (48 atoms, 49 k-points, cell with vacuum) on 16 vCPUs, summing to 47 min.", "r²SCAN+rVV10 single point, 3 runs (192 atoms, 2 k-points, spin-polarised, cell with vacuum): 3.3 to 15 min each on 32 vCPUs (Intel Xeon), summing to 24 min.", "r²SCAN+rVV10 relaxation in a fixed cell, 8 runs (spin-polarised, cell with vacuum): from 69 s (24 atoms, 9 k-points, 10 steps) to 5.8 min (48 atoms, 9 k-points, 6 steps) on 16 vCPUs, summing to 24 min.", "r²SCAN+rVV10 relaxation in a fixed cell (192 atoms, 2 k-points, spin-polarised, cell with vacuum, 4 steps): 8.3 min on 32 vCPUs (Intel Xeon).", "r²SCAN+rVV10 single point with band energies, 3 runs (spin-polarised): from 21 s (24 atoms, 12 k-points, bands at 1 k-point) to 14 min (72 atoms, 6 k-points, bands at 17 k-points, cell with vacuum) on 16 vCPUs (Intel Xeon), summing to 24 min.", "r²SCAN+rVV10 single point with band energies (192 atoms, 2 k-points, bands at 10 k-points, spin-polarised, cell with vacuum): 33 min on 32 vCPUs (Intel Xeon).", "HSE06 single point with band energies (24 atoms, 12 k-points, bands at 6 k-points, spin-polarised): 3.8 min on 32 vCPUs (Intel Xeon).", "HSE06 single point, 3 runs (spin-polarised, cell with vacuum): from 2.9 min (48 atoms, 2 k-points) to 5.8 min (24 atoms, 9 k-points) on 16 vCPUs (Intel Xeon), summing to 13 min.", "r²SCAN+rVV10 single point, out of memory (192 atoms, 12 k-points, spin-polarised, cell with vacuum): 17 s on 16 vCPUs (AMD EPYC).", "Together these used 69 vCPU-hours.", "These runs were for 6 cuts of its faces together."]}}